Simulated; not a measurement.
{"fragment": "cyclo[CH(SiH3)CHCHCHCH]", "formula": "SiC5H8", "face": "CoSi(100)", "about": "Part of a network of reactions for the thermal atomic layer deposition of CoSi on itself. The slab was cut from the crystal at rev-vdW-DF2's lattice (a = 4.419 Å), and is 7.5 Å thick, with its lowest 50% of atoms held and Co and Si outermost. In rev-vdW-DF2 it had the lowest surface energy, by only 1 to 3%, of 29 endings of 6 low-index faces that aren't polar, each in its smallest cell, at chemical potentials midway between those of the film's equilibria with its two neighbouring solids. In rev-vdW-DF2's tests of this slab with Cl, CO and an adatom, a finer k-mesh than the energies' moved an energy of adsorption by up to 0.008 eV (0.5%), a wider cell (where the site was the same) by 0.005 eV (0.3%), and more held layers by 0.01 eV (0.7%), where the percentages are of those energies' mean size. The clean slab has no moment in rev-vdW-DF2, but r²SCAN+rVV10 has a magnetic state that is 20 meV an atom lower, which isn't used.", "method": "Plane-wave PAW DFT. rev-vdW-DF2 made the structures and vibrations, from starts that learned potentials proposed, and r²SCAN+rVV10, optB88-vdW and RPBE are single points on those structures. optB88-vdW is close kin to rev-vdW-DF2, so their agreement shows little, and RPBE has no dispersion, so it binds large fragments too weakly. A star marks what is adsorbed. Each fragment is alone in its cell on a clean face, where a film that grows is crowded and rough. Energies are electronic, with no zero-point energy unless they say so. The slab is Co48Si48, with its lowest 48 atoms held, in a cell of 1.17 nm² by 25 Å, with a dipole correction. Its k-mesh is 2×2 shifted for structures and 3×3 for energies, which are extrapolated from a Gaussian smearing of 0.2 eV. Each energy had a search for lower electronic states. rev-vdW-DF2's also tested for a magnet, and the other methods have spin only where it found one. Free molecules and solids were relaxed in rev-vdW-DF2 too, in cells and meshes of their own, and each method has one cutoff for them and the slab. Atoms count as bonded within 1.22 times the sum of their covalent radii plus 0.1 Å, and hollows of different stacking aren't told apart. Wavenumbers are with the slab held still, so by the reduced mass the stretch of a bond to one of its atoms is too low, by up to about half where that atom is much the lighter.", "search": "The learned potential PET-MAD relaxed 112 starts, which were made by bringing the free molecule down onto the face, and as that could put its centre on the slab, 72 more that were docked. It then tried 96 changes to the lowest. Another learned potential relaxed 144 more starts. DFT relaxed 5 of the proposed structures.", "known_errors": ["Against 9 binding energies of H, O and small molecules on Ru, Rh and Ir, derived from measurements, the mean absolute error was 0.33 eV (29% of the mean size) in rev-vdW-DF2, 0.49 (43%) in r²SCAN+rVV10, 0.33 (29%) in optB88-vdW and 0.29 (25%) in RPBE. In rev-vdW-DF2, all of them were too strong. RPBE's error is mostly that of NH₃ and two alkanes, which it binds too weakly or not at all. In rev-vdW-DF2, 7 differences between them of over 0.2 eV (0.61 on average) were 25% off, and 100% had the right sign. So rev-vdW-DF2 missed our pass mark (0.2 eV and 25%, with differences under 50% off and 85% right in sign). Trends between faces are barely tested. No measured case had a halogen, a precursor or a large ligand, or was on Mo or a compound.", "A random 75 early fragments were searched again, about three times as hard and from another seed. In rev-vdW-DF2 that found a state over 0.1 eV lower (3% of a mean formation energy) in 6 of them, by at most 0.8 eV. The larger ones among them had had about 50 to 65 starts on PET-MAD, where later ones have 112."], "first_starts_that_became_something_else_on_PET-MAD": {"cyclo[CH(SiH2)CHCHCHCH]* + H*": 40}, "adsorption_energy_eV": {"reaction": "cyclo[CH(SiH3)CHCHCHCH](g) → cyclo[CH(SiH3)CHCHCHCH]*", "rev-vdW-DF2": -2.11, "r²SCAN+rVV10": -2.42, "optB88-vdW": -2.0, "RPBE": -0.73, "range": "1.69 eV, 93% of their mean size (0.42 eV without RPBE)", "signs": "agree"}, "formation_energy_eV": {"reaction": "SiH4(g) + 5 CH4(g) → cyclo[CH(SiH3)CHCHCHCH]* + 8 H2(g)", "rev-vdW-DF2": 3.88, "r²SCAN+rVV10": 4.35, "optB88-vdW": 3.96, "RPBE": 5.95, "range": "2.07 eV, 46% of their mean size (0.47 eV without RPBE)", "signs": "agree"}, "desorption": {"about": "Whole, by detailed balance with an ideal gas, assuming that every collision sticks with no barrier, on 15 sites a nm². It may react sooner. The adsorbate's atoms vibrate harmonically on a rigid slab, with imaginary modes and those under 50 cm⁻¹ raised to that, which understates the entropy of what is loosely bound.", "°C": [200, 300, 400], "rev-vdW-DF2_zero_point_change_on_adsorbing_eV": -0.01, "free_energy_of_adsorption_at_10_Pa_eV": {"rev-vdW-DF2": [-0.71, -0.42, -0.13], "r²SCAN+rVV10": [-1.01, -0.72, -0.43], "optB88-vdW": [-0.6, -0.31, -0.02], "RPBE": [0.68, 0.97, 1.25]}, "log10_rate_constant_per_s": {"rev-vdW-DF2": [-3.7, 0.2, 2.8], "r²SCAN+rVV10": [-6.9, -2.5, 0.6], "optB88-vdW": [-2.5, 1.1, 3.7], "RPBE": [11.1, 12.4, 13.2], "range": [18.0, 14.9, 12.6], "range_without_RPBE": [4.4, 3.6, 3.1]}}, "in_rev-vdW-DF2": {"bonded": "Si to 1 Co and 1 Si; H to 1 Co; C to 1 Co (×2)", "bonds_to_the_slab_Å": {"Si1–Co(s)": [2.29], "Si1–Si(s)": [2.9], "H4–Co(s)": [1.51], "C11–Co(s)": [2.06], "C13–Co(s)": [2.23]}, "own_bonds_Å": {"Si1–H2": 1.51, "Si1–H3": 1.5, "Si1–H4": 1.85, "Si1–C5": 1.94, "C5–C7": 1.49, "C7–C9": 1.36, "C9–C11": 1.46, "C5–C13": 1.54, "C11–C13": 1.44}, "bader_charge_e": -0.17, "bader_charges_e": {"Si1": 2.18, "C5": -0.59, "C7": -0.04, "C9": -0.04, "C11": -0.12, "C13": -0.2}, "work_function_eV": {"clean": 4.79, "with_it": 4.43}, "d_band_centre_of_the_bonded_atoms_when_clean_eV": -1.05, "largest_move_of_a_slab_atom_Å": 0.21, "wavenumbers_cm-1": "66 76 103 141 188 243 262 311 371 412 508 573 598 644 727 753 773 795 806 824 894 919 938 949 975 1020 1033 1040 1094 1132 1235 1299 1343 1515 1893 2039 2083 2844 3061 3075 3090 3110", "poses_and_their_eV_above_it_on_the_structures_mesh": [["Si to 1 Co and 1 Si; H to 1 Co; C to 1 Co (×2)", 0.0], ["Si to 1 Co and 1 Si; H to 1 Co; C to 1 Co (×2)", 0.06], ["Si to 1 Co; H to 1 Co; C to 1 Si; C to 1 Co (×3)", 0.11], ["Si to 1 Co; H to 1 Co; C to 1 Co (×3); C to 1 Si", 0.2]], "structure_Å": "Si1 0.00 0.00 2.22; H2 -0.98 -1.13 2.42; H3 1.00 -0.17 3.34; H4 1.41 0.71 1.27; C5 -0.97 1.58 2.77; H6 -1.34 1.24 3.77; C7 -0.19 2.84 2.97; H8 0.83 2.85 3.34; C9 -0.93 3.93 2.63; H10 -0.61 4.96 2.72; C11 -2.24 3.52 2.15; H12 -3.13 4.11 2.39; C13 -2.24 2.08 2.06; H14 -3.16 1.50 2.18; Si(s) -1.42 1.10 -0.06; Co(s) 0.73 0.12 0.06; Co(s) -2.38 3.16 0.12"}, "doubts": ["Some of these results are doubtful; see the notes after them."], "notes_on_the_results": {"doubts": ["In DFT 1 of its 5 starts didn't stay whole, and the lowest of those became cyclo[CH(SiH2)CHCHCHCH]* + H*, so this minimum may be a high and short-lived one, whose energy is no guide to how strongly the face binds it."]}, "run_times": ["a search for a fragment's poses with the learned potential PET-MAD (110 atoms): 1,758 s on 16 vCPUs (AMD EPYC).", "relaxations with a learned potential, and not DFT (110 atoms): 55 s on one shared H100.", "rev-vdW-DF2 relaxation of a slab, 6 runs (96 to 110 atoms): 26 to 286 s each on 16 vCPUs (AMD EPYC).", "rev-vdW-DF2 single point on a slab, with a search for lower electronic states, 3 runs (96 to 110 atoms): 18 to 758 s each on 16 vCPUs (AMD EPYC).", "r²SCAN+rVV10 single point on a slab, with a search for lower electronic states, 2 runs (96 to 110 atoms): 173 to 225 s each on 16 vCPUs (AMD EPYC).", "optB88-vdW single point on a slab, with a search for lower electronic states, 2 runs (96 to 110 atoms): 42 to 58 s each on 16 vCPUs (AMD EPYC).", "RPBE single point on a slab, with a search for lower electronic states, 2 runs (96 to 110 atoms): 36 to 77 s each on 16 vCPUs (AMD EPYC).", "rev-vdW-DF2 force constants of an adsorbate by finite differences in the DFT code, 3 runs (110 atoms): 586 to 784 s each on 16 vCPUs (AMD EPYC)."]}